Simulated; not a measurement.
{"formula": "K2Co(CO3)2·4H2O", "space_group": "P2_1/c", "property": "electronic permittivity and Born charges", "method": {"name": "HSE06 perturbation theory, with the ions held, on the structure from r²SCAN+U+rVV10 (U = 2.3 eV on Co), in its magnetic order", "program": "dft", "known_error": "In our tests of HSE06 on 15 magnetic insulators, beside four in which it gave no value or didn't finish, the electronic permittivity was typically 6% from the measured one, and no crystal's mean error was much over 10%, except in two compounds of Eu, whose values were 20 and 51% too high, but no tested crystal was molecular or hydrogen-bonded."}, "notes": ["The indices and the reflectance, at normal incidence, hold well below the gap and above the vibrations, and the polarisability is by Clausius and Mossotti's relation. A single permittivity is a mean over directions, and the single index and the reflectance follow from the mean electronic permittivity. The principal indices are listed lowest first, and the birefringence is their spread.", "Tensors have x along a and y in the plane of a and b, and a Born tensor is that of the atom at its site's listed position, with a row for each direction of the field. An element's sites are numbered in the structure's order.", "The structure's stability wasn't tested in HSE06.", "The remaining notes are on the crystal's structure and ground state.", "In our tests on oxides, the gap in r²SCAN with a U missed measured ones by 0.5 eV on average, and was about as often too wide as too narrow.", "r²SCAN+U+rVV10 can choose the wrong magnetic order, or give one to a crystal that really has none."], "caution": "The crystal's structure or ground state is in some doubt; see the notes after the results.", "values": {"electronic_permittivity": 2.34, "refractive_index": 1.53, "principal_refractive_indices": [1.496, 1.528, 1.565], "birefringence": 0.069, "reflectance_below_the_gap": 0.044, "electronic_polarisability_Å3_per_formula_unit": 16.8, "electronic_permittivity_tensor": [[2.24, 0, -0.04], [0, 2.33, 0], [-0.04, 0, 2.44]], "born_charges_e": [{"site": "K", "mean": 1.2, "tensor": [[1.25, -0.04, -0.02], [0.04, 1.21, 0.02], [-0.02, -0.02, 1.14]]}, {"site": "Co", "mean": 2.11, "tensor": [[2.0, -0.15, 0.18], [0.05, 2.21, -0.16], [0.21, -0.06, 2.12]]}, {"site": "H1", "mean": 0.69, "tensor": [[0.85, -0.31, -0.5], [-0.16, 0.39, 0.1], [-0.65, 0.31, 0.82]]}, {"site": "H2", "mean": 0.73, "tensor": [[0.24, -0.05, 0.04], [-0.1, 0.59, -0.45], [0.21, -0.54, 1.35]]}, {"site": "H3", "mean": 0.68, "tensor": [[0.29, 0.14, -0.05], [0.06, 1.42, -0.23], [-0.04, -0.27, 0.34]]}, {"site": "H4", "mean": 0.63, "tensor": [[0.71, -0.19, 0.41], [-0.06, 0.34, -0.06], [0.44, -0.22, 0.83]]}, {"site": "C", "mean": 2.14, "tensor": [[1.69, -1.06, -0.62], [-1.26, 1.92, -0.49], [-0.61, -0.87, 2.8]]}, {"site": "O1", "mean": -1.31, "tensor": [[-1.09, -0.05, 0.36], [-0.16, -1.15, -0.13], [0.32, -0.31, -1.7]]}, {"site": "O2", "mean": -1.45, "tensor": [[-1.27, -0.69, -0.12], [-0.77, -1.8, -0.44], [-0.22, -0.6, -1.27]]}, {"site": "O3", "mean": -1.21, "tensor": [[-1.16, 0.07, -0.2], [-0.14, -1.39, -0.12], [-0.27, -0.01, -1.08]]}, {"site": "O4", "mean": -1.59, "tensor": [[-1.17, 0.14, 0.08], [0.09, -1.19, 0.48], [0.22, 0.52, -2.42]]}, {"site": "O5", "mean": -1.55, "tensor": [[-1.35, 0.39, 0.54], [0.46, -1.45, -0.18], [0.52, -0.08, -1.87]]}]}, "structure": {"cell": {"a": 6.674, "b": 6.151, "c": 12.075, "beta": 112.79}, "sites": [["K", "4e", 0.228, 0.1384, 0.3159], ["Co", "2a", 0, 0, 0], ["H", "4e", 0.1968, 0.6582, 0.3625], ["H", "4e", 0.2104, 0.6956, 0.9773], ["H", "4e", 0.3112, 0.1829, 0.574], ["H", "4e", 0.4315, 0.094, 0.1087], ["C", "4e", 0.2593, 0.6436, 0.1759], ["O", "4e", 0.1084, 0.727, 0.4033], ["O", "4e", 0.1235, 0.6975, 0.6508], ["O", "4e", 0.3009, 0.1619, 0.0487], ["O", "4e", 0.3169, 0.5484, 0.2782], ["O", "4e", 0.337, 0.5781, 0.0988]], "relaxed_in": "r²SCAN+U+rVV10 (U = 2.3 eV on Co)", "starting_structure": "a measured one from the Crystallography Open Database"}, "ground_state": {"method": "r²SCAN+U+rVV10", "program": "dft", "energy_above_hull_meV_per_atom": 0, "magnetic_order": "ferromagnetic", "kind_of_order_is_decided_in_this_method": false}, "notes_on_the_results": {"notes": ["The remaining notes are on the crystal's structure and ground state.", "The magnetic order is undecided, since the lowest states are too close to rank with confidence."]}, "run_times": {"this_property": ["HSE06 single point (46 atoms, 9 k-points, spin-polarised): 55 s on 16 vCPUs (Intel Xeon).", "HSE06 DFPT permittivity and Born charges with their ground state (46 atoms, 9 k-points, further k-points of its own for the field's response, spin-polarised): 7.3 min on 32 vCPUs (Intel Xeon).", "Together these used 4.2 vCPU-hours."]}}